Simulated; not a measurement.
{"formula": "Ba2Pt4ZnAs3", "space_group": "P-4m2", "property": "relaxed structure and formation energy", "method": {"name": "r²SCAN", "program": "our DFT code", "known_error": "On compounds other than oxides and halides in our tests, it missed measured formation enthalpies by 0.06 eV per atom and volumes by 1.6% on average. Its competing phases and elements may have used any of our builds. Put on one zero, their energies agreed within 0.13 meV per atom in nine of ten, but about one magnetic run in fifty ended in another state."}, "notes": ["A learned potential took the relaxation's first steps, and DFT finished it. No distortion of lower symmetry was looked for, except any that an order of spins or orbitals brings, so the crystal may be unstable against one.", "The values with spin–orbit coupling rest on a further run, with no atom moved. All the others leave it out. In our tests on six compounds, our DFT code and VASP differed by 0.01 eV per atom on average in the coupling's effect on the formation energy.", "The hull is built from a list of measured and predicted phases of these elements, in the same method. Most of those were relaxed by a learned potential and then loosely by DFT, which in a few left the potential's cell as it was.", "In our tests the cohesive energies of 22 transition metals missed by 0.4 eV per atom on average, and a compound carries its elements' errors in proportion.", "The states at the Fermi level are averaged over about 0.1 eV.", "A label such as Pt1 counts that element's sites, in the structure's order.", "Our list of phases has no other structure of this formula, so none was compared."], "values": {"formation_energy_eV_per_atom": -0.826, "energy_above_hull_meV_per_atom": 105, "cohesive_energy_eV_per_atom": 4.51, "band_gap_eV": 0.0, "states_at_fermi_level_per_eV_per_atom": 0.47, "unenhanced_sommerfeld_coefficient_mJ_per_K2_per_mol_of_atoms": 1.12, "density_g_per_cm3": 10.7, "volume_Å3_per_atom": 20.87, "magnetic_order": "none", "formation_energy_with_spin_orbit_eV_per_atom": -0.8, "band_gap_with_spin_orbit_eV": 0.0, "states_at_fermi_level_with_spin_orbit_per_eV_per_atom": 0.47, "dimensions_of_bonding": 3, "is_polar": false, "nearest_neighbours_Å": {"Pt–As": 2.55, "Pt–Zn": 2.55, "Ba–Zn": 3.38}, "neighbours": {"Ba": "2 Zn at 3.38 Å, 6 As (2 at 3.38 and 4 at 3.47 Å) and 9 Pt (4 at 3.43, 4 at 3.47 and 1 at 3.68 Å) [1 more As at 3.82 Å]", "Pt1 and Pt2": "4 As at 2.59 Å, 4 Pt at 3.21 Å and 4 Ba at 3.43 Å [PtAs₄ tetrahedron, angles 104 to 122°]", "Pt3": "2 Zn at 2.55 Å, 3 As (2 at 2.55 and 1 at 2.65 Å) and 5 Ba (4 at 3.47 and 1 at 3.68 Å)", "Zn": "4 Pt at 2.55 Å and 4 Ba at 3.38 Å", "As1": "4 Pt at 2.55 Å and 4 Ba at 3.38 Å [distorted AsPt₄Ba₄ triangular dodecahedron]", "As2": "5 Pt (4 at 2.59 and 1 at 2.65 Å) and 4 Ba at 3.47 Å"}, "lowest_mixture_of_other_formulas": [{"formula": "BaPtAs", "space_group": "P2_13", "share_of_atoms": 0.5, "formation_energy_eV_per_atom": -1.157, "structure_is_from": "the Materials Project"}, {"formula": "BaPt4As6", "space_group": "C2/c", "share_of_atoms": 0.233, "formation_energy_eV_per_atom": -0.776, "structure_is_from": "the Materials Project"}, {"formula": "PtZn", "space_group": "P4/mmm", "share_of_atoms": 0.2, "formation_energy_eV_per_atom": -0.632, "structure_is_from": "the Materials Project"}, {"formula": "Ba2Pt8As", "space_group": "Amm2", "share_of_atoms": 0.067, "formation_energy_eV_per_atom": -0.677, "structure_is_by_analogy": true}], "energy_above_that_mixture_meV_per_atom": 105}, "structure": {"cell": {"a": 4.533, "c": 10.156}, "sites": [["Ba", "2g", 0, 0.5, 0.2532], ["Pt", "1a", 0, 0, 0], ["Pt", "1b", 0.5, 0.5, 0], ["Pt", "2g", 0, 0.5, 0.6157], ["Zn", "1c", 0.5, 0.5, 0.5], ["As", "1d", 0, 0, 0.5], ["As", "2g", 0, 0.5, 0.8767]], "relaxed_in": "r²SCAN", "before_relaxation": {"source": "a calculated one from the Alexandria database", "space_group": "P-4m2", "cell": {"a": 4.575, "c": 10.23}, "sites": [["Ba", "2g", 0, 0.5, 0.2523], ["Pt", "1a", 0, 0, 0], ["Pt", "1b", 0.5, 0.5, 0], ["Pt", "2g", 0, 0.5, 0.6184], ["Zn", "1c", 0.5, 0.5, 0.5], ["As", "1d", 0, 0, 0.5], ["As", "2g", 0, 0.5, 0.8765]]}}, "notes_on_the_results": {"notes": ["Through its 6 As, Ba shares faces with 2 Ba, edges with 2 Ba and 9 Pt, and corners with 8 Ba (Ba–As–Ba 123 to 135°) and 10 Pt. Through their 4 As, Pt1 and Pt2 each share edges with 4 Ba and 4 Pt, and corners with 8 Ba and 8 Pt (Pt–As–Pt 119 to 122°). Through its 3 As, Pt3 shares edges with 5 Ba, and corners with 2 Ba and 10 Pt (Pt–As–Pt 102 to 125°). That count leaves out Zn.", "The formation energy is relative to bcc Ba, fcc Pt, hcp Zn and black As (not its usual form).", "No lower state came from starting with parallel or opposed spins."]}, "run_times": {"relaxation_and_ground_state": ["The learned potential PET-MAD, first guess at the structure, which DFT may not use (10 atoms): 12 s on 4 vCPUs (AMD EPYC).", "Our DFT code, r²SCAN single point, 9 runs (10 atoms): from 12 s (75 k-points, spin-polarised) to 54 s (192 k-points, spin-polarised, light settings) on 4 vCPUs (Intel Xeon), summing to 4.7 min.", "Our DFT code, r²SCAN single point, 3 runs (20 atoms, spin-polarised, light settings): from 16 s (98 k-points) to 27 s (128 k-points) on 16 vCPUs, summing to 69 s.", "Our DFT code, r²SCAN relaxation (10 atoms, 196 k-points, 5 steps): 16 s on 16 vCPUs (AMD EPYC).", "Our DFT code, r²SCAN single point with band energies (10 atoms, 216 k-points, bands at 121 k-points): 33 s on 16 vCPUs (Intel Xeon).", "Our DFT code, r²SCAN single point with density of states (10 atoms, 147 k-points, 1,176-point k-mesh for the density of states): 12 s on 16 vCPUs (AMD EPYC).", "Our DFT code, r²SCAN+SOC single point with density of states (10 atoms, 147 k-points, 1,176-point k-mesh for the density of states): 67 s on 16 vCPUs (Intel Xeon).", "Together these used 72 vCPU-minutes."]}}